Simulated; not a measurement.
{"title": "Selective deposition: binding and first reactions of triazole [1,2,4-triazole] on amorphous Al₂O₃ with 7.2 OH per nm²", "notation": "A star marks what is bound to the surface.", "series": [{"series": "Selective deposition: triazole [1,2,4-triazole] on each surface", "what_changes": "the surface"}, {"series": "Selective deposition: each inhibitor on amorphous Al₂O₃ with 7.2 OH per nm²", "what_changes": "the inhibitor"}], "method": {"slab": "The slab was cut from a glass that the learned potential PET-MAD-S 1.6 quenched from the melt, and that r²SCAN+rVV10 relaxed to zero stress. Its lower part is held, and carries three split water molecules. That potential placed the water, and annealed the slab, and r²SCAN+rVV10 then chose among several forms. For this record DFT relaxed all but the 52 held atoms of the slab's 111 (Al₃₆H₁₄O₆₁), in a periodic cell of 10.36 by 10.70 Å at 90° (1.11 nm²) that is 30 Å high.", "dft": "Plane-wave PAW DFT, with a cutoff of 540 eV (around which the plane waves fade out), the Γ point alone, Gaussian smearing of 0.01 eV and a dipole correction. Each gas is one molecule in a box, at the same cutoff. Structures were converged on r²SCAN+rVV10's own forces, to 0.03 eV/Å unless a doubt says otherwise, by our optimiser, in which a learned potential only chooses the next point. Each energy is then a single point with a search for lower electronic states, magnetic ones included. The values in HSE06-D3(BJ), optB88-vdW, rev-vdW-DF2 and ωB97M-V are such single points on r²SCAN+rVV10's structures, and not those methods' own minima or saddles.", "search_for_poses": "Poses of the whole molecule were proposed by the learned potential PET-MAD-S 1.6.0 and another learned potential, from 240 starts and by brief heating. DFT relaxed 6 of the lowest. The bound state is the lowest that stayed whole, of those and of the reactions' own starts, and a lower one may exist.", "search_for_reactions": "The sorts of reaction were chosen by rule, from the molecule's groups and the face's sites. Each was searched with the potential PET-MAD (PET-MAD-S 1.6, learned from r²SCAN without spin), with D3(BJ) added, from many docked starts at a few sites of each kind and from the lowest poses, by climbing from half-made bonds and by driving them. A second search with a learned potential proposed further paths. DFT followed the likeliest paths of the likeliest sorts, going by their tops and by how firmly their products are held. A product is its own path's, and a lower one may lie at another site. A saddle has a negative curvature in DFT, and was followed down on both sides. No barrier was searched for between the gas, the bound state and a path's own start, unless its outcome or doubts say so. A lower path, or another reaction altogether, may exist.", "warnings": "The optimiser's points go through the program's interface for dynamics, which can warn of a trajectory's energy whenever the search jumps to an unrelated structure. A real change of electronic state at a given structure shows against its single point, and is then listed as a doubt.", "states": "All of these are r²SCAN+rVV10's, unless a key names another method. An atom's number is its place in the cell, and a bonded neighbour is any atom within about 1.3 times the sum of the covalent radii, which at a saddle can be a mere contact. Energies count from the surface before the step, with any arriving gas far away. An imaginary wavenumber is from DFT's curvature along a direction that the optimiser's model gave, so its size is a lower limit. A slab's gap and edges are those of the whole thin slab at its k-points, surface states and underside included, so they aren't the material's own. Where a molecule has no bound empty level, its LUMO is a state of its box. The dipole is the whole cell's, and is positive where its positive end is on top. Lists of vibrations hold the other atoms still, and so can give a smaller imaginary one. Positions are those of the molecule and the atoms that hold it, with the vacuum along +z."}, "known_errors": ["This method's transition states missed our check against measurements: r²SCAN+rVV10 put 18 of 19, mostly of small molecules on silicon and metals, lower against the gas than experiments do, and was off by 0.38 eV on average (76% of their mean size, or 3.7 decades in a rate at 250 °C), and rev-vdW-DF2 by 0.30 eV (59%). A second check judged r²SCAN+rVV10's mean errors by pass marks that we fixed beforehand. Its measurements are mostly of small molecules, and its desorptions mostly of weakly bound ones, near 200 K. The 55 free-energy barriers to desorption from metals were 22% off, mostly too high, which passes, but is no better than guessing one value for all (rev-vdW-DF2 was 30% off, mostly too low, and misses). Without Au and Ag r²SCAN+rVV10's error is 32%, which would miss. The 31 on bare oxides and graphite were 18% off, which passes (rev-vdW-DF2 was 29% off, and misses). The 20 prefactors of desorption were 1.5 decades off, mostly too high, which only just passes, but is no better than guessing one value for all. The 16 free-energy barriers to a first reaction on metals were 26% off, mostly too low, which misses (rev-vdW-DF2 was 26% off, mostly too low, and misses). The 14 free-energy barriers to a layer's decomposition on metals were 51% off, mostly too high, which misses, and is no better than guessing one value for all (rev-vdW-DF2 was 50% off, and misses). The worst was four times too high, in a perfect layer that left its fragments no free site, and 3 more layers gave no value. The 10 chances that a precursor reacts at a collision were 4.2 decades off, too high in 8, which misses, and is no better than guessing one value for all (rev-vdW-DF2 was 4.0 decades off, too high in 8, and misses). About half of those references are our estimates from the dose that saturates a face, whereas the calculation is for its best site. The 12 chances that H₂ or CH₄ reacts at a collision with a metal were 1.6 decades off, too high in 12, which passes (rev-vdW-DF2 was 1.0 decades off, too high in 10, and passes). The 43 full layers' densities were 27% off, which misses. On metals the outcome was right for 42 of 43 molecules that react on heating, and 18 of 27 that leave whole, which misses. Another 5 of its slowest cases hadn't ended. No rate was checked for a precursor of Mo, Ru or Hf, on a native oxide, or for any precursor on a layer.", "In r²SCAN+rVV10, 39 bound states moved by 0.02 eV on average (1% of the binding), and by 0.2 eV at most. The tops of 34 fastest reactions moved by 0.11 eV (11% of the barrier): four were lower by 0.1 to 0.5 eV, and three were higher, the worst by 0.8 and 1.2 eV. Once a slower reaction's top fell by 0.5 eV, which made it the fastest. Both searches share their potentials and their rules for sites, so they can miss the same path.", "Outside the rates, energies are electronic ones, extrapolated to no smearing, with no zero-point, thermal or entropy terms and no spin–orbit coupling. They hold for this slab and coverage, and the slab's size wasn't varied for this case.", "The face is one ideal slab, without steps, defects or impurities other than any that its description names, and it carries one such molecule in each cell.", "These are calculated steps on ideal slabs, and no forecast of whether or where a film grows, even where the methods agree. A rule that we built on such steps called 22 of 50 published cases of selective deposition rightly (44%), where always saying “no selectivity” gets 25.", "The Al₂O₃ slab isn't in its lowest form. The values here count from the slab as it was prepared, unless they say otherwise."], "doubts": ["This is one patch of 1.1 nm² of one glass, whose sites differ from each other and from other patches'.", "Some of these results are doubtful; see the notes after them."], "binding": {"value": {"quantity": "adsorption energy, which is negative where it binds. With its sign turned it's the barrier to desorption, if none lies in the way of adsorption", "eV": {"r²SCAN+rVV10": -1.59, "HSE06-D3(BJ)": -1.58, "optB88-vdW": -1.56, "rev-vdW-DF2": -1.46, "ωB97M-V": -1.58}, "agreement": "The slab's 5 methods with dispersion agree on the sign, and span 0.13 eV, or 8% of r²SCAN+rVV10's value."}, "relaxed_poses_above_the_lowest_in_r²SCAN+rVV10_eV": "0.00, 0.00, 0.11, 0.12, 0.36, 0.36. These are the relaxations' own energies, before any search for a lower magnetic state.", "held_by": "1 bond between its N and the face's Al and 1 hydrogen bond between its H and the face's O", "shortest_distances_Å": {"its N to the face's Al": 2.02, "its H to the face's O": 1.79}, "its_most_stretched_bond": "N–H, by 4%", "states": {"the surface alone": {"bonded_neighbours_Å": {"Al89": "O90 1.82, O81 1.85, O71 1.85, O56 1.88, O78 1.93", "O106": "H107 0.96, Al75 1.71"}, "bader_charges_e": {"Al89": 2.59, "O106": -1.44}, "gap_eV": {"r²SCAN+rVV10": 4.59, "HSE06-D3(BJ)": 5.68}, "band_edges_from_the_vacuum_eV": {"r²SCAN+rVV10": {"highest_filled": -6.72, "lowest_empty": -2.14}, "HSE06-D3(BJ)": {"highest_filled": -7.6, "lowest_empty": -1.92}}, "dipole_e_Å": -0.24}, "the free molecule": {"bonded_neighbours_Å": {"N113": "C114 1.32, C112 1.36", "N116": "C112 1.32, N115 1.35", "H119": "N115 1.01"}, "bader_charges_e": {"N113": -1.18, "N116": -0.7, "H119": 0.45}, "homo_lumo_gap_eV": {"r²SCAN+rVV10": 6.06, "HSE06-D3(BJ)": 6.96}}, "the bound molecule": {"bonded_neighbours_Å": {"Al89": "O90 1.80, O71 1.88, O81 1.91, O78 1.95, O56 2.15, N116 2.02", "O106": "H107 0.96, Al75 1.77", "N113": "C114 1.33, C112 1.35", "N116": "C112 1.33, N115 1.35, Al89 2.02", "H119": "N115 1.05"}, "bader_charges_e": {"Al89": 2.6, "O106": -1.4, "N113": -1.17, "N116": -0.91, "H119": 0.55, "sum over the atoms from the gas": -0.02}, "gap_eV": {"r²SCAN+rVV10": 4.58, "HSE06-D3(BJ)": 5.64}, "dipole_e_Å": -0.09}}, "vibrations": {"method": "r²SCAN+rVV10, harmonic, with imaginary wavenumbers written as negative", "moving_atoms": "C2H5N3O3", "zero_point_energy_less_the_reactants_eV": 0.07, "wavenumbers_per_cm": [3877, 3254, 3229, 2944, 2467, 1560, 1498, 1398, 1389, 1334, 1288, 1204, 1186, 1112, 1042, 1027, 1015, 967, 909, 880, 731, 718, 697, 665, 654, 569, 507, 444, 386, 368, 290, 223, 203, 199, 186, 177, 100, 66, 32]}, "positions_Å": "O56 8.63 5.96 13.52; O71 8.96 6.82 15.94; Al75 9.20 2.51 15.74; O78 6.49 7.15 14.88; O81 6.01 4.70 14.91; Al89 7.61 5.63 15.39; O90 8.63 4.16 15.36; O106 9.83 2.72 17.38; H107 10.71 3.08 17.48; C112 6.29 6.01 18.17; N113 6.40 5.60 19.44; C114 7.40 4.73 19.38; N115 7.86 4.61 18.14; N116 7.15 5.43 17.34; H117 5.58 6.75 17.82; H118 7.80 4.16 20.21; H119 8.64 4.00 17.78"}, "reactions": [{"sort": "condensation of its N–H with the face's O–H group", "equation": "OH* + triazole → C₂H₂N₃* + H₂O", "reacting_bonds": {"where_the_path's_search_began": "at an Al atom bonded to five O, beside an OH bonded to one Al, with the molecule's hydrogen going straight to the OH", "bonds_to_form": ["H119–O106", "Al63–N115"], "bonds_to_break": ["N115–H119"], "bonds_free_to_break_or_stay": ["Al75–O106"]}, "outcome": "One saddle was found on the path. At the path's start a proton had already moved. Driven back in DFT, that crossed a saddle at about -1.19 eV in r²SCAN+rVV10, which isn't clearly above the rest of the path. Another proposed path has a saddle 0.20 eV lower in r²SCAN+rVV10, but was passed over, as its product was poorer or its other stages higher or not found.", "doubts": ["Some of these results are doubtful; see the notes after them."], "values": [{"quantity": "barrier, from the bound molecule to the highest saddle", "eV": {"r²SCAN+rVV10": 1.05, "HSE06-D3(BJ)": 1.05, "optB88-vdW": 1.19, "rev-vdW-DF2": 1.21, "ωB97M-V": 1.01}, "agreement": "The slab's 5 methods with dispersion span 0.20 eV, or 19% of r²SCAN+rVV10's value."}, {"quantity": "energy of the highest saddle, from the reactants apart", "eV": {"r²SCAN+rVV10": -0.54, "HSE06-D3(BJ)": -0.53, "optB88-vdW": -0.37, "rev-vdW-DF2": -0.25, "ωB97M-V": -0.57}, "agreement": "The slab's 5 methods with dispersion agree on the sign, and span 0.32 eV, or 59% of r²SCAN+rVV10's value."}, {"quantity": "reaction energy with all the products on the surface, from the reactants apart", "eV": {"r²SCAN+rVV10": -0.66, "HSE06-D3(BJ)": -0.64, "optB88-vdW": -0.47, "rev-vdW-DF2": -0.36, "ωB97M-V": -0.71}, "agreement": "The slab's 5 methods with dispersion agree on the sign, and span 0.35 eV, or 53% of r²SCAN+rVV10's value."}, {"quantity": "reaction energy with the by-product in the gas, from the reactants apart"}, {"quantity": "desorption energy of the by-product, which includes the surface's relaxation afterwards, with no barrier searched for", "eV": {"r²SCAN+rVV10": 0.72, "HSE06-D3(BJ)": 0.57, "optB88-vdW": 0.71, "rev-vdW-DF2": 0.67, "ωB97M-V": 0.68}, "agreement": "The slab's 5 methods with dispersion agree on the sign, and span 0.15 eV, or 21% of r²SCAN+rVV10's value."}], "states": [{"state": "the path's start", "is": "a minimum", "energy_eV": -1.04, "lengths_Å": {"H119–O106": 1.65, "Al63–N115": 4.49, "N115–H119": 1.05, "Al75–O106": 1.77}, "bonded_neighbours_Å": {"Al63": "O66 1.79, O79 1.79, O48 1.82, O77 1.86, O52 1.97", "Al75": "O106 1.77, O90 1.79, O77 1.86, O100 1.92, O79 1.95", "O106": "H107 0.96, Al75 1.77", "N115": "H119 1.05, C114 1.34, N116 1.35", "H119": "N115 1.05"}, "bader_charges_e": {"Al75": 2.59, "N115": -0.88, "H119": 0.56, "sum over the atoms from the gas": -0.01}, "gap_eV": {"r²SCAN+rVV10": 4.38, "HSE06-D3(BJ)": 5.46}, "dipole_e_Å": -0.28, "other_bonds_since_the_reactants": "O69–H108 formed, and O79–H108 parted"}, {"state": "the saddle", "is": "a saddle", "energy_eV": -0.54, "lengths_Å": {"H119–O106": 1.0, "Al63–N115": 2.73, "N115–H119": 1.79, "Al75–O106": 1.9}, "angles_deg": {"N115–H119–O106": 164, "Al75–O106–H119": 106, "H119–N115–Al63": 88}, "imaginary_wavenumber_per_cm": 67, "bonded_neighbours_Å": {"Al63": "O66 1.79, O79 1.80, O77 1.88, O48 1.89, O52 1.93", "Al75": "O90 1.77, O77 1.83, O100 1.89, O106 1.90, O79 1.90", "O106": "H107 0.97, H119 1.00, Al75 1.90", "N115": "C114 1.34, N116 1.37", "H119": "O106 1.00"}, "bader_charges_e": {"Al75": 2.59, "O106": -1.3, "N115": -0.84, "H119": 0.64}, "gap_eV": {"r²SCAN+rVV10": 4.36, "HSE06-D3(BJ)": 5.18}, "dipole_e_Å": -0.26, "other_bonds_since_the_reactants": "Al68–N116 and O69–H108 formed, and O79–H108 parted"}, {"state": "the path's end", "is": "a minimum", "energy_eV": -0.66, "lengths_Å": {"H119–O106": 0.97, "Al63–N115": 2.16, "N115–H119": 2.44, "Al75–O106": 1.95}, "bonded_neighbours_Å": {"Al63": "O66 1.79, O79 1.82, O77 1.90, O52 1.94, O48 1.99, N115 2.16", "Al75": "O90 1.77, O77 1.82, O79 1.89, O100 1.89, O106 1.95", "O106": "H107 0.97, H119 0.97, Al75 1.95", "N115": "C114 1.34, N116 1.35, Al63 2.16", "H119": "O106 0.97"}, "bader_charges_e": {"Al75": 2.59, "O106": -1.28, "N115": -0.89, "H119": 0.63}, "gap_eV": {"r²SCAN+rVV10": 4.55, "HSE06-D3(BJ)": 5.43}, "dipole_e_Å": -0.1, "other_bonds_since_the_reactants": "Al68–N116 and O69–H108 formed, and O79–H108 parted"}, {"state": "the surface after the step", "is": "a minimum", "lengths_Å": {"Al63–N115": 2.08}, "bonded_neighbours_Å": {"Al63": "O79 1.79, O66 1.79, O77 1.90, O52 1.94, O48 2.03, N115 2.08", "Al75": "O90 1.77, O77 1.82, O79 1.87, O100 1.90, O67 1.90", "N115": "C114 1.33, N116 1.36, Al63 2.08"}, "bader_charges_e": {"Al75": 2.58, "N115": -0.92}, "gap_eV": {"r²SCAN+rVV10": 4.42, "HSE06-D3(BJ)": 5.27}, "band_edges_from_the_vacuum_eV": {"r²SCAN+rVV10": {"highest_filled": -6.61, "lowest_empty": -2.19}, "HSE06-D3(BJ)": {"highest_filled": -7.24, "lowest_empty": -1.97}}, "dipole_e_Å": -0.29, "other_bonds_since_the_reactants": "O67–Al75, Al68–N116 and O69–H108 formed, and O79–H108 parted"}, {"state": "the leaving gas", "is": "a molecule of H₂O", "lengths_Å": {"H119–O106": 0.96}, "bonded_neighbours_Å": {"O106": "H107 0.96, H119 0.96", "H119": "O106 0.96"}, "bader_charges_e": {"O106": -1.14, "H119": 0.57}, "homo_lumo_gap_eV": {"r²SCAN+rVV10": 7.22, "HSE06-D3(BJ)": 7.97}}], "vibrations_at_its_top": {"method": "r²SCAN+rVV10, harmonic, with imaginary wavenumbers written as negative", "moving_atoms": "C2H5N3O3", "zero_point_energy_less_the_reactants_eV": 0.08, "wavenumbers_per_cm": [3776, 3221, 3212, 3117, 3081, 1622, 1507, 1381, 1318, 1291, 1270, 1193, 1191, 1092, 1028, 975, 909, 870, 837, 817, 774, 745, 711, 699, 673, 498, 490, 443, 412, 388, 256, 245, 218, 203, 169, 158, 119, 88, -24]}, "positions_Å": {"the saddle": "O48 -0.60 1.30 12.23; O52 2.34 1.50 13.30; Al63 0.49 1.24 13.78; O66 1.01 -0.45 13.52; Al68 3.49 2.49 14.17; Al75 -1.35 2.51 15.46; O77 -0.94 0.82 14.92; O79 0.11 2.92 14.32; O90 -1.73 4.24 15.36; O100 -2.81 1.60 16.24; O106 -0.31 2.64 17.05; H107 -0.11 3.57 17.22; C112 3.71 1.46 17.13; N113 3.00 0.79 18.05; C114 1.85 0.58 17.40; N115 1.81 1.10 16.16; N116 3.05 1.66 15.99; H117 4.71 1.82 17.29; H118 1.00 0.04 17.81; H119 0.55 2.16 16.86", "the surface after the step": "O48 -0.62 1.27 12.20; O52 2.31 1.55 13.19; Al63 0.52 1.25 13.88; O66 1.02 -0.43 13.52; O67 -2.79 2.86 13.39; Al68 3.43 2.50 14.11; Al75 -1.69 2.54 14.91; O77 -1.11 0.82 14.77; O79 -0.01 2.93 14.18; O90 -1.70 4.27 15.31; O100 -2.82 1.68 16.17; C112 3.02 1.57 17.15; N113 2.05 1.05 17.90; C114 1.09 0.81 16.99; N115 1.43 1.17 15.75; N116 2.70 1.66 15.85; H117 3.98 1.90 17.53; H118 0.14 0.36 17.21"}, "notes_on_the_results": {"doubts": ["By the path's start, O79–H108 parted too. The energies include that."]}}, {"sort": "scission of its N–H bond", "equation": "triazole → C₂H₂N₃* + H*, by N–H scission", "reacting_bonds": {"where_the_path's_search_began": "with the molecule's H brought to an O atom bonded to three Al, and its N to an Al atom bonded to five O, across the bond between those", "bonds_to_form": ["H119–O90", "N116–Al89"], "bonds_to_break": ["N115–H119"], "bonds_free_to_break_or_stay": ["O90–Al89"]}, "outcome": "Two saddles were found on the path.", "values": [{"quantity": "barrier, from the bound molecule to the highest saddle", "eV": {"r²SCAN+rVV10": 0.84, "HSE06-D3(BJ)": 0.86, "optB88-vdW": 0.85, "rev-vdW-DF2": 0.83, "ωB97M-V": 0.88}, "agreement": "The slab's 5 methods with dispersion span 0.05 eV, or 6% of r²SCAN+rVV10's value."}, {"quantity": "energy of the highest saddle, from the reactants apart", "eV": {"r²SCAN+rVV10": -0.75, "HSE06-D3(BJ)": -0.71, "optB88-vdW": -0.71, "rev-vdW-DF2": -0.62, "ωB97M-V": -0.7}, "agreement": "The slab's 5 methods with dispersion agree on the sign, and span 0.13 eV, or 17% of r²SCAN+rVV10's value."}, {"quantity": "reaction energy with all the products on the surface, from the reactants apart", "eV": {"r²SCAN+rVV10": -1.04, "HSE06-D3(BJ)": -1.03, "optB88-vdW": -1.06, "rev-vdW-DF2": -0.94, "ωB97M-V": -1.1}, "agreement": "The slab's 5 methods with dispersion agree on the sign, and span 0.16 eV, or 15% of r²SCAN+rVV10's value."}], "notes": ["Where two minima follow each other on the path, the saddle between them wasn't located. They can differ in conformation or in bonding."], "states": [{"state": "saddle 2", "is": "a saddle", "energy_eV": -0.75, "lengths_Å": {"H119–O90": 1.12, "N116–Al89": 1.96, "N115–H119": 1.42, "O90–Al89": 1.95}, "angles_deg": {"N115–H119–O90": 148, "Al89–O90–H119": 89, "O90–Al89–N116": 88}, "imaginary_wavenumber_per_cm": 269, "bonded_neighbours_Å": {"Al89": "O71 1.86, O81 1.88, O78 1.91, O90 1.95, O56 2.13, N116 1.96", "O90": "H119 1.12, Al75 1.90, Al89 1.95, Al54 2.01", "N115": "C114 1.33, N116 1.36", "N116": "C112 1.33, N115 1.36, Al89 1.96", "H119": "O90 1.12"}, "bader_charges_e": {"O90": -1.59, "N115": -0.84, "N116": -1.01, "H119": 0.61, "sum over the atoms from the gas": -0.16}, "gap_eV": {"r²SCAN+rVV10": 4.43, "HSE06-D3(BJ)": 5.19}, "dipole_e_Å": -0.48, "other_bonds_since_the_reactants": "O69–H108 formed, and O79–H108 parted"}, {"state": "the path's end", "is": "a minimum", "energy_eV": -1.04, "lengths_Å": {"H119–O90": 0.98, "N116–Al89": 1.92, "N115–H119": 3.18, "O90–Al89": 1.93}, "bonded_neighbours_Å": {"Al89": "O81 1.86, O71 1.86, O78 1.92, O90 1.93, O56 2.35, N116 1.92", "O90": "H119 0.98, Al89 1.93, Al75 1.97, Al54 2.01", "N115": "C114 1.33, N116 1.38", "N116": "C112 1.34, N115 1.38, Al89 1.92", "H119": "O90 0.98"}, "bader_charges_e": {"Al89": 2.59, "O90": -1.51, "N115": -0.81, "N116": -1.05, "H119": 0.62, "sum over the atoms from the gas": -0.22}, "gap_eV": {"r²SCAN+rVV10": 3.98, "HSE06-D3(BJ)": 4.72}, "dipole_e_Å": -0.66, "other_bonds_since_the_reactants": "O69–H108 formed, and O56–Al89 and O79–H108 parted"}], "notes_on_the_results": {"doubts": ["By intermediate 1, O79–H108 parted too. The energies include that."]}}], "rates": {"about": "Rates are by transition-state theory, from each named method's energies on r²SCAN+rVV10's structures, with a value for each temperature. The spread is the range of the methods' logarithms. rev-vdW-DF2 and optB88-vdW are close kin, so their agreement shows little. Gases are ideal, with their translation, rigid rotation, symmetry number and spin. Calculated vibrations are r²SCAN+rVV10's harmonic ones, of the whole molecule and of the surface's light atoms that it engages. A small imaginary one counts as real, and any under 50 cm⁻¹ is raised to that. Estimated vibrations come from a rule of ours, which turns a gas's rigid motions into soft vibrations and is fitted to calculated ones, so their prefactors are only typical ones. On 919 calculated states, most of them outside that fit, it misses the free energy's thermal part by 12% on average (about 13-fold in a rate at 280 °C), and by far more with bulky ligands, so it's shifted to match a like calculated state where there is one. Every site is taken to cover 0.2 nm², to match the calculated one, to ignore its neighbours and to trap each molecule that strikes it while it's empty. Desorption follows from that by detailed balance. “At once” marks a constant over kT/h, about 10¹³ s⁻¹, where this theory fails and no spread is given. A reaction's rate is how fast an unreacted site is converted for good, if that were its only reaction. A product can fall back until its by-product leaves, or until a further step uses it up, which is assumed to take a second. Only the time that a site spends unreacted is counted, so a rate can exceed that step's. The rate includes the wait for a molecule, so it can't exceed the collisions, and methods that all reach that limit may still differ on the barrier. Tunnelling, other conformers and a weakly bound molecule's free gliding are left out, so the spread isn't the whole error. These are single steps on an ideal face, and not rates of growth.", "celsius": [150, 250, 350, 450], "gas_pressure_Pa": 10, "log10_collisions_with_a_site_per_second": [4.5, 4.4, 4.4, 4.4], "the_whole_molecule": {"vibrations": "calculated", "entropy_of_adsorption_J_per_mol_K_at_250_C_and_1_bar": -185, "desorption": {"log10_prefactor_per_second_at_250_C": 17.9, "arrhenius_activation_energy_eV_at_250_C": {"r²SCAN+rVV10": 1.48, "rev-vdW-DF2": 1.34, "optB88-vdW": 1.45, "HSE06-D3(BJ)": 1.46, "ωB97M-V": 1.47}, "log10_rate_constant_per_second": {"r²SCAN+rVV10": [0.3, 3.7, 5.9, 7.6], "rev-vdW-DF2": [1.9, 5.0, 7.0, 8.5], "optB88-vdW": [0.6, 4.0, 6.2, 7.8], "HSE06-D3(BJ)": [0.5, 3.8, 6.1, 7.7], "ωB97M-V": [0.4, 3.8, 6.0, 7.6], "spread": [1.6, 1.3, 1.1, 0.9]}}, "log10_share_of_sites_taken_if_it_did_not_react": {"r²SCAN+rVV10": [0.0, -0.1, -1.6, -3.2], "rev-vdW-DF2": [0.0, -0.6, -2.6, -4.1], "optB88-vdW": [0.0, -0.1, -1.8, -3.4], "HSE06-D3(BJ)": [0.0, -0.1, -1.7, -3.3], "ωB97M-V": [0.0, -0.1, -1.6, -3.3], "spread": [0.0, 0.5, 1.0, 0.9]}}, "reactions": [{"equation": "OH* + triazole → C₂H₂N₃* + H₂O", "vibrations": "calculated", "over_its_transition_state_from_the_bound_molecule": {"log10_prefactor_per_second_at_250_C": 12.1, "arrhenius_activation_energy_eV_at_250_C": {"r²SCAN+rVV10": 1.07, "rev-vdW-DF2": 1.23, "optB88-vdW": 1.21, "HSE06-D3(BJ)": 1.07, "ωB97M-V": 1.03}, "log10_rate_constant_per_second": {"r²SCAN+rVV10": [-0.6, 1.8, 3.5, 4.7], "rev-vdW-DF2": [-2.5, 0.3, 2.2, 3.6], "optB88-vdW": [-2.3, 0.4, 2.3, 3.7], "HSE06-D3(BJ)": [-0.6, 1.8, 3.5, 4.7], "ωB97M-V": [-0.2, 2.2, 3.8, 4.9], "spread": [2.3, 1.9, 1.3]}}, "log10_reverse_rate_constant_per_second": {"r²SCAN+rVV10": [11.3, 11.5, 11.7, 11.8], "rev-vdW-DF2": [11.5, 11.7, 11.8, 11.9], "optB88-vdW": [11.5, 11.7, 11.8, 11.9], "HSE06-D3(BJ)": [11.4, 11.6, 11.8, 11.9], "ωB97M-V": [11.0, 11.3, 11.5, 11.6], "spread": [0.5, 0.4, 0.3, 0.3]}, "desorption_of_its_by_product": {"log10_prefactor_per_second_at_250_C": 16.8, "arrhenius_activation_energy_eV_at_250_C": {"r²SCAN+rVV10": 0.62, "rev-vdW-DF2": 0.57, "optB88-vdW": 0.61, "HSE06-D3(BJ)": 0.47, "ωB97M-V": 0.58}, "log10_rate_constant_per_second": {"r²SCAN+rVV10": [9.4, 10.8, 11.8, 12.5], "rev-vdW-DF2": [9.9, 11.3, 12.1, 12.8], "optB88-vdW": [9.5, 10.9, 11.9, 12.5], "HSE06-D3(BJ)": [11.1, 12.2, 13.0, "at once"], "ωB97M-V": [9.9, 11.2, 12.1, 12.7], "spread": [1.7, 1.2, null]}}, "log10_chance_that_a_colliding_molecule_reacts_before_it_leaves": {"rev-vdW-DF2": [-5.9, -5.2, -5.0, -5.0], "optB88-vdW": [-5.0, -4.4, -4.2, -4.2], "HSE06-D3(BJ)": [-2.1], "ωB97M-V": [-1.7, -1.9, -2.4]}, "log10_rate_per_site_per_second_if_it_were_the_only_reaction": {"rev-vdW-DF2": [-4.1, -0.6, -0.6], "optB88-vdW": [-4.3, -0.5, 0.2, 0.2], "HSE06-D3(BJ)": [-1.1, 1.8], "ωB97M-V": [-1.3, 1.8, 2.0]}}, {"equation": "triazole → C₂H₂N₃* + H*, by N–H scission", "note": "By r²SCAN+rVV10 at 150 °C its product mostly falls back, so its rate rests on the assumed further step, and would be higher if that is quicker.", "vibrations": "calculated and estimated", "over_its_transition_state_from_the_bound_molecule": {"log10_prefactor_per_second_at_250_C": 12.1, "log10_rate_constant_per_second": {"r²SCAN+rVV10": [2.5, 4.3, 5.6, 6.5], "rev-vdW-DF2": [4.4, 5.7, 6.5], "optB88-vdW": [2.3, 4.2, 5.5, 6.4], "HSE06-D3(BJ)": [2.3, 4.1, 5.4, 6.4], "ωB97M-V": [2.0, 3.9, 5.3, 6.2]}}, "log10_rate_per_site_per_second_if_it_were_the_only_reaction": {"r²SCAN+rVV10": [-7.3, -6.2, -6.9, -8.0], "rev-vdW-DF2": [-6.9, -6.4, -7.7, -8.6], "optB88-vdW": [-6.8, -5.8, -6.8, -7.8], "HSE06-D3(BJ)": [-7.3, -6.2, -7.0, -8.0], "ωB97M-V": [-6.5, -5.5, -6.4, -7.5], "spread": [0.8, 1.3, 1.1]}}]}, "notes_on_the_results": {"doubts": ["One of the face's protons moved to, or well towards, another atom under the bound molecule. The binding includes that, and no barrier to it was searched for."]}, "run_times": ["placing of the adsorbate's starts, by geometry alone: 4 s on 4 vCPUs (AMD EPYC).", "relaxations with a learned potential, and not DFT, 2 runs (119 atoms): 2 to 64 s each on one shared H100.", "anneals by molecular dynamics, and relaxations with a learned potential, and not DFT, 3 runs (116 to 119 atoms): 22 to 31 s each on one shared H100.", "search for poses with the learned potential PET-MAD-S 1.6.0 and D3 (119 atoms): 2,094 s on 16 vCPUs (AMD EPYC).", "r²SCAN+rVV10 relaxation, with the learned potential PET-MAD choosing the steps, 11 runs (111 to 119 atoms): 35 to 141 s each on 16 vCPUs (AMD EPYC, Intel Xeon).", "r²SCAN+rVV10 single point, with a search for lower electronic states, 15 runs (111 to 119 atoms): 37 to 112 s each on 16 vCPUs (AMD EPYC, Intel Xeon).", "r²SCAN+rVV10 relaxation of a molecule in the DFT code, with the learned potential PET-MAD choosing the steps, 2 runs (3 to 8 atoms): 40 to 64 s each on 8 vCPUs (Intel Xeon).", "r²SCAN+rVV10 single point of a molecule in the DFT code, with a search for lower electronic states, 2 runs (3 to 8 atoms): 12 to 40 s each on 8 vCPUs (AMD EPYC).", "search for the step's paths with the learned potential PET-MAD and D3(BJ), 2 runs (119 atoms): 5,036 to 5,846 s each on 32 vCPUs (AMD EPYC, Intel Xeon).", "first guesses at the step's saddles with the learned potential PET-MAD and D3(BJ), 2 runs (119 atoms): 375 to 410 s each on 16 vCPUs (Intel Xeon).", "searches for saddles and their ends with a learned potential, and not DFT, 6 runs (119 atoms): 12 to 348 s each on one shared H100.", "turning groups about their bonds, with no energies, 2 runs: 3 s each on 4 vCPUs (Intel Xeon).", "checks of the proposed structures with the learned potential PET-MAD and D3(BJ), 2 runs (119 atoms): 427 to 458 s each on 8 vCPUs (Intel Xeon).", "r²SCAN+rVV10 search for saddles and their ends in the DFT code, with the learned potential PET-MAD choosing the steps, 2 runs (119 atoms): 567 to 1,167 s each on 32 vCPUs (AMD EPYC, Intel Xeon).", "rev-vdW-DF2 single point of a molecule in the DFT code, with a search for lower electronic states, 2 runs (3 to 8 atoms): 10 to 18 s each on 8 vCPUs (AMD EPYC).", "optB88-vdW single point of a molecule in the DFT code, with a search for lower electronic states, 2 runs (3 to 8 atoms): 40 to 72 s each on 8 vCPUs (Intel Xeon).", "HSE06-D3(BJ) single point of a molecule in the DFT code, with a search for lower electronic states, 2 runs (3 to 8 atoms): 42 to 57 s each on 8 vCPUs (Intel Xeon).", "ωB97M-V single point of a molecule in the DFT code, with a search for lower electronic states, 2 runs (3 to 8 atoms): 36 to 53 s each on 8 vCPUs (AMD EPYC).", "rev-vdW-DF2 single point, with a search for lower electronic states (111 atoms): 30 s on 16 vCPUs (AMD EPYC).", "optB88-vdW single point, with a search for lower electronic states (111 atoms): 39 s on 16 vCPUs (AMD EPYC).", "HSE06-D3(BJ) single point, with a search for lower electronic states (111 atoms): 14 s on one H200.", "ωB97M-V single point, with a search for lower electronic states (111 atoms): 23 s on one H200.", "rev-vdW-DF2 single points on 5 structures in the DFT code, with a search for lower electronic states (119 atoms): 216 s on 16 vCPUs (AMD EPYC).", "optB88-vdW single points on 5 structures in the DFT code, with a search for lower electronic states (119 atoms): 239 s on 16 vCPUs (AMD EPYC).", "HSE06-D3(BJ) single points on 5 structures in the DFT code, with a search for lower electronic states (119 atoms): 81 s on one H100.", "ωB97M-V single points on 5 structures in the DFT code, with a search for lower electronic states (119 atoms): 138 s on one H100.", "rev-vdW-DF2 single points on 4 structures in the DFT code, with a search for lower electronic states (119 atoms): 150 s on 16 vCPUs (AMD EPYC).", "optB88-vdW single points on 4 structures in the DFT code, with a search for lower electronic states (119 atoms): 121 s on 16 vCPUs (AMD EPYC).", "HSE06-D3(BJ) single points on 4 structures in the DFT code, with a search for lower electronic states (119 atoms): 52 s on one H100.", "ωB97M-V single points on 4 structures in the DFT code, with a search for lower electronic states (119 atoms): 106 s on one H100.", "r²SCAN+rVV10 force constants by finite differences in the DFT code, 9 runs (111 to 119 atoms): 175 to 1,297 s each on 16 vCPUs (AMD EPYC, Intel Xeon).", "r²SCAN+rVV10 force constants by finite differences in the DFT code, 2 runs (3 to 8 atoms): 388 to 767 s each on 8 vCPUs (Intel Xeon).", "r²SCAN+rVV10 search for saddles and their ends in the DFT code, with the learned potential PET-MAD choosing the steps (119 atoms): 1,246 s on 16 vCPUs (Intel Xeon)."]}